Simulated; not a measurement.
{"formula": "Sc8CO3N3", "space_group": "R-3m", "property": "optical response and colour of a metal", "method": {"name": "r²SCAN", "program": "dft", "known_error": "In our tests on 21 metals, its reflectance near 633 nm missed the measured one by 4 percentage points in the median, but by 19 to 28 in copper, TiN and AuAl₂, and in an earlier test by 38 in VN."}, "notes": ["The spectrum is that of independent particles, without local fields or spin–orbit coupling. The free electrons' damping isn't calculated, but taken as 0.1 eV. The transitions between bands are smeared by 0.1 eV, and their lifetimes, which would smooth peaks and dips, are left out.", "A reflectance is a flat surface's at normal incidence, and the colour is that of its mirror reflection in daylight. They and ε are means over polarisations. The film is free-standing and has that mean ε, and the sunlight is AM1.5G. The sphere is far smaller than the wavelength, and a value for a range is a mean over photon energy. The dip is the lowest clear local minimum from 390 to 750 nm, and its place is only rough.", "The lowest plasmon is taken as the first energy at which ε₁ rises through zero with an ε₂ under 2, or under 5 if that zero is sharp. The strongest peak of energy loss can lie far higher. Over 8 eV ε₁ often grazes zero, so the plasmon can be many eV wide, and another zero could have counted. Its energy hasn't been tested against measurement."], "structure": {"cell": {"a": 6.368, "c": 15.657}, "sites": [["Sc", "6c", 0, 0, 0.2446], ["Sc", "18h", 0.1614, 0.8386, 0.0828], ["C", "3a", 0, 0, 0], ["O", "9e", 0.5, 0, 0], ["N", "9d", 0.5, 0, 0.5]], "relaxed_in": "r²SCAN", "starting_structure": "a calculated one from the Alexandria database"}, "values": {"unscreened_plasma_energy_of_free_electrons_eV": 3.75, "least_unscreened_plasma_energy_over_polarisations_eV": 3.66, "polarisation_of_plasmon_and_onset": "none, as they are those of the mean ε", "lowest_plasmon_eV": 13.39, "interband_onset_eV": null, "reflectance_percent": {"450 nm": 16, "550 nm": 27, "633 nm": 27, "650 nm": 28}, "permittivity_at_633_nm": {"ε1": 0.84, "ε2": 5.0}, "dip_in_reflectance": {"wavelength_nm": 460, "reflectance_percent": 15}, "interband_ε2": {"0.5 eV": 40, "0.75 eV": 7.8, "1 eV": 5.5, "1.25 eV": 9.0, "1.5 eV": 7.4, "2 eV": 4.9, "3 eV": 3.3, "5 eV": 5.5}, "colour_CIELAB": {"L*": 58, "a*": -2, "b*": 17, "C*": 17}, "sunlight_absorbed_by_an_opaque_piece_percent": 57, "daylight_through_a_10_nm_film_percent": 63, "width_of_hyperbolic_range_eV": 0.0, "absorption_of_a_small_sphere_in_water_um2_per_um3": {"400 to 700 nm": 23, "700 to 1350 nm": 18}, "mean_interband_ε2_from_800_to_2500_nm": 11}, "ground_state": {"method": "r²SCAN", "program": "dft", "energy_above_hull_meV_per_atom": 15, "magnetic_order": "none"}, "notes_on_the_results": {"notes": ["The free electrons' plasma energy is 3.75 eV (3.7 across c and 3.9 along c). The mean ε₁ first rises through zero at 1.86 eV, but with an ε₂ of 4.7 that is too damped to count as a plasmon. With such a loss a zero counts only if its width is under a fifth of its energy, and this one's width is 0.81 eV. The lowest zero that is sharp, or has little loss, is the plasmon at 13.39 eV.", "Up to 8 eV, the mean ε₂ of the transitions between bands has local peaks of 9.9 at 1.3 eV and 5.9 at 5.2 eV. It is already over 1 at 0.3 eV, the lowest energy that is looked at, so no onset is given. A clear window, in which it stays under 1 just above the plasmon, is looked for only where the plasmon lies under 5 eV.", "At 633 nm, depending on the polarisation, it reflects 30% across c and 23% along c, a contrast of 7 points.", "Between 0.5 and 5 eV, a small sphere of it in water absorbs with its most prominent peak at 1.76 eV, where its cross-section for each volume is 31 μm² per μm³ and ε is −1.7 + 4.1i for the polarisation that absorbs most. The sphere's plasmon needs ε₁ near −3.5 and a small ε₂."]}, "run_times": {"this_property": ["r²SCAN single point with independent-particle optics (15 atoms, 7×7×7 k-mesh, 163 bands, k·p interpolation between the k-points): 83 s on 4 vCPUs (AMD EPYC)."]}}